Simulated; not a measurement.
{"formula": "KS6Br", "space_group": "P-1", "property": "effective masses", "method": {"name": "r²SCAN+rVV10 without spin–orbit coupling or phonons, as the bare bands' conductivity masses, averaged over each edge's carriers at 300 K", "program": "The DFT code and BoltzTraP2 26.3.1", "known_error": "In our tests against HSE06 with spin–orbit coupling, r²SCAN's mean masses were 8% off for the electrons of 12 semiconductors and 13% off for the holes of nine, which were mostly too light."}, "notes": ["A carrier's mass is the harmonic mean over directions.", "The distance to the next band is the least at one k-point, among the states within 0.1 eV of the edge.", "Coordinates of k are in the reciprocal axes of the conventional cell.", "The remaining notes are on the crystal's structure and ground state.", "The gap in r²SCAN+rVV10 is typically 20 to 30% too narrow, by our tests."], "caution": "The crystal's structure or ground state is in some doubt; see the notes after the results.", "values": {"electron_mass_mₑ": 1.2, "electron_masses_by_direction_mₑ": {"at 6° from a": 0.55, "at 16° from [111]": 2.3, "at 30° from b": 5.5}, "electron_mass_within_layers_mₑ": 0.97, "electron_density_of_states_mass_mₑ": 2.7, "effective_density_of_conduction_states_at_300_K_per_cm3": 1.1e+20, "conduction_bottom_at": "near k = (0.5, 0.2, −0.44)", "distance_to_the_next_conduction_band_eV": 0.03, "hole_mass_mₑ": 1.9, "hole_masses_by_direction_mₑ": {"at 24° from a": 1.1, "at 7° from [1−11]": 2.6, "at 24° from the normal to the ac plane": 3.5}, "hole_mass_within_layers_mₑ": 1.7, "hole_density_of_states_mass_mₑ": 3.2, "effective_density_of_valence_states_at_300_K_per_cm3": 1.5e+20, "valence_top_at": "near k = (−0.31, 0.5, 0.17)", "distance_to_the_next_valence_band_eV": 0.05}, "structure": {"cell": {"a": 4.404, "b": 4.49, "c": 11.88, "alpha": 96, "beta": 102.27, "gamma": 91.1}, "sites": [["K", "1a", 0, 0, 0], ["S", "2i", -0.0291, 0.7357, 0.3765], ["S", "2i", 0.2263, 0.6806, 0.2476], ["S", "2i", 0.3979, 1.0164, 0.6909], ["Br", "1e", 0.5, 0.5, 0]], "relaxed_in": "r²SCAN+rVV10", "starting_structure": "a calculated one from the Alexandria database"}, "ground_state": {"method": "r²SCAN+rVV10", "program": "dft", "energy_above_hull_meV_per_atom": 64, "magnetic_order": "none"}, "notes_on_the_results": {"notes": ["The remaining notes are on the crystal's structure and ground state.", "The crystal's relaxation moved far from the starting structure.", "Started from a learned potential's guess instead, DFT relaxes the crystal into another form, with space group P-1 and 27.05 Å³ per atom, which is 13 meV per atom lower, and which the energy above the hull doesn't count."]}, "run_times": {"this_property": ["r²SCAN+rVV10 single point with band energies, 5 runs (8 atoms, 50 k-points): from 6 s (bands at 121 k-points) to 17 s (bands at 320 k-points) on 16 vCPUs (Intel Xeon), summing to 51 s.", "r²SCAN+rVV10 single point with band energies (8 atoms, 50 k-points, bands at 2 k-points): 11 s on 4 vCPUs (Intel Xeon).", "BoltzTraP2, band interpolation and Boltzmann transport (8 atoms, 6 bands, 654 irreducible k-points): 10 s on 4 vCPUs (AMD EPYC).", "Together these used 15 vCPU-minutes."]}}